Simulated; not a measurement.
{"formula": "MoO3", "space_group": "Pna2_1", "property": "point defect", "of": {"defect": "interstitial O"}, "method": {"name": "HSE06 supercell at one k-point, with the atoms held where r²SCAN left them after a search in PBEsol, and corrected for its size", "program": "VASP 6.6.1, with our DFT code for the band gap and the permittivities, and pydefect 0.10.1 for the correction"}, "notes": ["Charges from +4 to −2 were calculated, in a supercell of 64 atoms whose images lie 10.6 Å apart. There, at one mean-value k-point, away from Γ, VASP relaxed 29 defect structures with PBEsol, and then, with r²SCAN, the best at each charge that the defect held. A relaxation stops, often at its first step in the second functional, once it is predicted to gain under 4 meV more in the first or 8 meV in the second, and that gain is counted. One that runs out of steps may have up to 50 meV left. The size correction (after Kumagai and Oba) uses a static permittivity of 10 to 125 by axis.", "Each charge's spin was chosen at a k-point that splits degenerate levels, and in PBEsol unless another came close there, so a higher one may be the true one. Only its likeliest places were calculated, so a lower one may have been missed. Only the nearest neighbours are listed, so longer bonds may be left out.", "The remaining notes are on the crystal's structure and ground state.", "The gap in r²SCAN is typically 20 to 30% too narrow, by our tests."], "caution": "Some of these results are doubtful; see the notes after them.", "structure": {"cell": {"a": 5.587, "b": 5.423, "c": 7.163}, "sites": [["Mo", "4a", 0.0834, 0.006, 0], ["O", "4a", 0.0083, 0.9309, 0.2479], ["O", "4a", 0.1987, 0.2867, 0.4594], ["O", "4a", 0.2488, 0.271, 0.0362]], "relaxed_in": "r²SCAN", "starting_structure": "a calculated one from the Materials Project"}, "values": {"host_band_gap_eV": 3.08, "stable_charges": [4, 3, 2, 1, 0, -2], "transition_levels": [{"charges": "+4/+3", "above_valence_band_eV": 0.37, "below_conduction_band_eV": 2.71}, {"charges": "+3/+2", "above_valence_band_eV": 1.49, "below_conduction_band_eV": 1.58}, {"charges": "+2/+1", "above_valence_band_eV": 1.59, "below_conduction_band_eV": 1.48}, {"charges": "+1/0", "above_valence_band_eV": 1.84, "below_conduction_band_eV": 1.24}, {"charges": "0/-2", "above_valence_band_eV": 2.34, "below_conduction_band_eV": 0.74}]}, "ground_state": {"method": "r²SCAN", "program": "our DFT code", "energy_above_hull_meV_per_atom": 0, "magnetic_order": "none"}, "notes_on_the_results": {"notes": ["VASP then ran HSE06 on seven of the defect's structures and on the perfect cell, with the atoms held. Those are the states that were stable in r²SCAN or might become so, and the hybrid hasn't tested any other charge. The valence-band top is the perfect cell's highest level, moved by r²SCAN's step from its k-point to the true top, and the gap of 3.1 eV is HSE06's by our DFT code.", "As the Fermi level rises through the gap, the defect's charge goes from +4 to +3, then +2, then +1, then 0, then −2. (+4/+3) lies 0.37 eV above the valence-band top and 2.71 eV below the conduction-band bottom. (+3/+2) lies 1.49 eV above the valence-band top and 1.58 eV below the conduction-band bottom. (+2/+1) lies 1.59 eV above the valence-band top and 1.48 eV below the conduction-band bottom. (+1/0) lies 1.84 eV above the valence-band top and 1.24 eV below the conduction-band bottom. (0/−2) lies 2.34 eV above the valence-band top and 0.74 eV below the conduction-band bottom. It takes more than one electron at once (negative U), and there the charge −1 lies 0.91 eV higher.", "Counting from the valence-band top, the study from r²SCAN's energies, in the same gap, has (+4/+3) at 0.67 eV; (+3/+2) at 1.38 eV; (+2/+1) at 1.46 eV; (+1/0) at 1.82 eV; (0/−2) at 2.26 eV. Not all of that study's levels are settled.", "At a charge of −2, it has 1 Mo at 1.67 Å, and one Mo atom has moved 0.9 Å towards it. At a charge of 0, it has 1 O at 1.43 Å. At a charge of +1, with one unpaired electron and 91% of the atoms' spin on two O, it has 1 O at 1.32 Å. At a charge of +2, it has 2 O at 1.40 to 1.46 Å. At a charge of +3, with one unpaired electron and 73% of the atoms' spin on two O, it has 2 O at 1.36 Å.", "At a charge of +3, HSE06 leaves a force of 1.4 eV/Å, net of any in the perfect cell, on an atom, so that state might gain up to some tenths of an eV by relaxing.", "The charge +2 is stable by only 0.05 eV, which is within this method's error, so it may not be stable at all. In such a compound of Mo, HSE06's gap may be too wide as well as too narrow, and the levels' depths err with it.", "The remaining notes are on the crystal's structure and ground state.", "The crystal's relaxation began in space group Pc with 16 atoms in the primitive cell, and ended within 0.03 Å of the higher symmetry of space group Pna2_1."], "on_the_method": {"known_error": "This sort of defect wasn't checked systematically, but donors' levels deeper than 0.1 eV were 0.3 eV from measured ones on average, and anion vacancies' 0.5 eV."}}, "run_times": {"this_property": ["Our DFT code, r²SCAN single point (16 atoms, 48 k-points): 7 s on 4 vCPUs (AMD EPYC).", "Our DFT code, HSE06 single point with band energies (16 atoms, 54 k-points, bands at 3 k-points): 83 s on 16 vCPUs (AMD EPYC).", "Our DFT code, r²SCAN single point with band energies (16 atoms, 96 k-points, bands at 4 k-points): 16 s on 4 vCPUs (AMD EPYC).", "Our DFT code, r²SCAN DFPT Γ-point phonons, permittivity and Born charges with their ground state (16 atoms, 72 k-points, further k-points of its own for the field's response): 53 s on 16 vCPUs (AMD EPYC).", "Our DFT code, r²SCAN DFPT Γ-point phonons with their ground state (16 atoms, 280 k-points): 2.0 min on 16 vCPUs (AMD EPYC).", "pydefect, finite-size charge corrections, 35 runs: 2 to 3 s each on 4 vCPUs, summing to 89 s.", "Its runs, timed or not, include those on the perfect crystal, and the semilocal search for the defect's structures."]}}